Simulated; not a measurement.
{"formula": "Ca3Cr2Si3O12", "space_group": "Ia-3d", "property": "relaxed structure and ground state", "method": {"name": "r²SCANh", "program": "dft", "in_general": "The crystal is relaxed with density functional theory in a plane-wave PAW code, using r²SCANh, a hybrid of r²SCAN with a tenth of exact exchange, with spin. DFT starts from a learned potential's guess (PET-MAD or PET-OMat) where that lies near the starting structure, and from the starting structure too where the guess goes far. A few collinear magnetic orders are tried wherever a moment survives, and the relaxation keeps the starting symmetry unless such an order lowers it. All this is at 0 K, for perfectly ordered crystals, without zero-point energy, spin–orbit coupling, a Hubbard U or long-range dispersion forces. Here r²SCAN relaxes each crystal first and searches its magnetic orders. r²SCANh then relaxes it again on a coarser k-mesh, and its energy is corrected to the usual mesh by the change that r²SCAN shows between the two. That leaves an error of about 2 meV per atom in an insulator, and up to 20 in a metal. Where both functionals give a crystal no moments and a gap of over 0.15 eV, and r²SCAN shows that the coarser mesh displaces its structure, that is corrected in the same way."}, "values": {"volume_Å3_per_atom": 10.74, "density_g_per_cm3": 3.87, "formation_energy_eV_per_atom": -3.136, "band_gap_eV": 4.82, "least_direct_gap_eV": 4.82, "magnetic_order": "antiferromagnetic", "net_spin_moment_μB_per_formula_unit": 0.0, "largest_atomic_spin_moment_μB": 2.46}, "structure": {"cell": {"a": 11.978}, "sites": [["Ca", "24c", 0.125, 0, 0.25], ["Cr", "16a", 0, 0, 0], ["Si", "24d", 0.375, 0, 0.25], ["O", "96h", 0.0393, 0.0476, 0.6544]], "relaxed_in": "r²SCANh", "starting_structure": "a measured one from the Crystallography Open Database", "before_relaxation": {"space_group": "Ia-3d", "cell": {"a": 11.997}, "sites": [["Ca", "24c", 0.125, 0, 0.25], ["Cr", "16a", 0, 0, 0], ["Si", "24d", 0.375, 0, 0.25], ["O", "96h", 0.0392, 0.0477, 0.6543]]}}, "measured": ["Measured at an unlisted temperature: a = 11.997 Å (Andrut and Wildner, Physics and Chemistry of Minerals, 2002; COD 9007149). The relaxed volume is 0.5% smaller. In the measured cell, the relaxed fractional coordinates put every atom within 0.01 Å of its measured place."], "notes_on_the_results": {"notes": ["Relaxed Ca₃Cr₂Si₃O₁₂: space group Ia-3d, 80 atoms in the primitive cell, 10.74 Å³ per atom, 3.87 g/cm³", "Neighbours: Ca has 8 O (4 at 2.35 and 4 at 2.49 Å). Cr has 6 O at 1.99 Å [CrO₆ octahedron]. Si has 4 O at 1.64 Å [SiO₄ tetrahedron, angles 102 to 113°]. O has 1 Si at 1.64 Å, 1 Cr at 1.99 Å (Si–O–Cr 134°) and 2 Ca at 2.35 and 2.49 Å. The shortest Ca–Si distance is 2.99 Å, Ca–Cr 3.35 Å, Cr–Si 3.35 Å, Ca–Ca 3.67 Å and Si–Si 3.67 Å.", "Formation energy: −3.136 eV per atom, from fcc Ca (space group Fm-3m), antiferromagnetic bcc Cr (space group Im-3m), Si (space group Fd-3m) and O₂ molecules.", "Magnetism: antiferromagnetic, with no net moment. Spins are opposed in all of the Cr–Cr pairs at 5.19 Å and in none at 5.99 Å. The spins form alternating (100) layers, 3.0 Å apart. The moments within atomic spheres, whose radii are about 0.4 of each atom's shortest bond and so grow with it, are Cr ±2.46 μB. r²SCAN searched the magnetic orders from 15 collinear starts, and its best with opposed spins was then relaxed in r²SCANh, as were parallel spins. In r²SCANh it lies 1.2 meV per Cr below them. In r²SCAN itself, the best order with opposed spins lies 1.7 meV per Cr below parallel spins.", "r²SCAN had relaxed the crystal to 10.81 Å³ per atom.", "Band gap (r²SCANh): 4.82 eV, direct, at H. The conduction bands are as low at a point near k = (0.67, 0, 0), to within 0.01 eV. On this structure r²SCAN's gap is 3.39 eV, and direct. Here k is in the reciprocal axes of the conventional cell."]}, "run_times": {"this_calculation": ["The learned potential PET-OMat, first guess at the structure, which DFT may not use (80 atoms): 15 s on 4 vCPUs (Intel Xeon).", "r²SCAN single point, 22 runs (80 atoms, spin-polarised): from 9 s (2×2×2 k-mesh, light settings) to 76 s (4×4×4 k-mesh) on 16 vCPUs (AMD EPYC), summing to 9.1 min.", "r²SCAN single point (80 atoms, 2×2×2 k-mesh, light settings): 14 s on 4 vCPUs (AMD EPYC).", "r²SCAN relaxation (80 atoms, 3×3×3 k-mesh, spin-polarised, 5 steps): 29 s on 16 vCPUs (AMD EPYC).", "r²SCANh single point, 2 runs (80 atoms, 2×2×2 k-mesh, spin-polarised): 44 to 78 s each on 32 vCPUs.", "PBEsol+U single point, 2 runs (80 atoms, 2×2×2 k-mesh, spin-polarised): 50 to 51 s each on 4 vCPUs (AMD EPYC).", "r²SCANh single point, 2 runs (80 atoms, 2×2×2 k-mesh, spin-polarised): 4.0 to 6.9 min each on 32 vCPUs.", "r²SCANh relaxation, 2 runs (80 atoms, 2×2×2 k-mesh, spin-polarised, 5 steps): 1.9 to 4.6 min each on 32 vCPUs (AMD EPYC).", "r²SCAN single point with band energies, 2 runs (80 atoms, 4×4×4 k-mesh, spin-polarised): 37 s (bands at 8 k-points) and 46 s (bands at 12 k-points) on 16 vCPUs (AMD EPYC).", "r²SCANh single point with band energies (80 atoms, 2×2×2 k-mesh, bands at 1 k-point, spin-polarised): 1.7 min on 32 vCPUs (Intel Xeon).", "Together these used 14 vCPU-hours."]}}